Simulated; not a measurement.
{"formula": "BaMgBe2F8", "space_group": "C2/m", "property": "orbital make-up of the electronic states", "method": {"name": "r²SCAN, with Löwdin's projections of the states", "program": "our DFT code", "known_error": "In our tests on 61 crystals, our DFT code and VASP agreed within 0.05 eV on a centre and 1 point on a share nine times in ten, but another choice of orbitals often changes a share by 10 to 60% of itself, and typically moves a centre by 0.1 eV, or by 0.3 for an early metal's d and 0.7 for a metal's p."}, "notes": ["Our DFT code projects the states on free atoms' orbitals, made orthogonal by Löwdin's method, and our own script averages over energy, so counts and shares are approximate.", "A shell's centre is the mean energy of the middle 80% of its filled states, over all its element's atoms, and its marks are the means around their 10% and 90% points. Its count includes its share of the bonds, so a formally empty shell has one too.", "What a shell has below the lowest energy that is counted, as in the 2s bands of N, O and F, is left out, so its count can be short.", "Energies are from the valence-band top, and states are counted down to −12 eV, or −17 for Ba 5p. A shell may have gaps between its marks, so its centre is a mean and needn't be a level. Weight in a distant band can pull a mark far out, and the centre too.", "The shares of the highest filled and the lowest empty state are means over any states that are degenerate with them. Those within 0.3 eV can differ, since a flatter band nearby can outweigh that state.", "The empty d shell of Ba is projected on for the shares, and not for the counts.", "The d shell of Ba is wide enough to take in part of the neighbours' states, so its weight in the filled states can be too high.", "These states are calculated without spin–orbit coupling, which would split Ba 5p.", "The remaining notes are on the crystal's structure and ground state.", "The gap of a halide in r²SCAN is typically 25 to 35% too narrow, by our tests."], "caution": "Some of these results are doubtful; see the notes after them.", "values": {"filled_shells": {"Ba 5p": {"electrons_per_atom": 5.9, "centre_eV": -8.78, "lower_mark_eV": -8.8, "upper_mark_eV": -7.8}, "F 2p": {"electrons_per_atom": 5.7, "centre_eV": -1.69, "lower_mark_eV": -3.5, "upper_mark_eV": -0.4}}, "shares_within_0.3_eV_of_the_valence_band_top_percent": {"F 2p": 99, "the rest": 1}, "shares_within_0.3_eV_of_the_conduction_band_bottom_percent": {"Ba 5d": 9, "F 2p": 1, "the rest": 89}, "shares_of_the_highest_filled_state_percent": {"F 2p": 100}, "shares_of_the_lowest_empty_state_percent": {"Ba 5d": 7, "the rest": 92}}, "structure": {"cell": {"a": 8.297, "b": 5.222, "c": 7.535, "beta": 93.66}, "sites": [["Ba", "2a", 0, 0, 0], ["Mg", "2c", 0, 0, 0.5], ["Be", "4i", 0.3655, 0, 0.7133], ["F", "4i", 0.225, 0, 0.577], ["F", "4i", 0.3159, 0, 0.9112], ["F", "8j", 0.0294, 0.2561, 0.3073]], "relaxed_in": "r²SCAN", "starting_structure": "a calculated one from the Alexandria database"}, "ground_state": {"method": "r²SCAN", "program": "our DFT code", "energy_above_hull_meV_per_atom": 25, "magnetic_order": "none"}, "notes_on_the_results": {"notes": ["The highest energy at which Ba 5p holds most of the states is −8.70 eV, and the next band begins 4.20 eV above that.", "The rest of the states lies in shells that aren't named, such as most elements' outer s, or in no orbital, as between the atoms. At the conduction-band bottom it is so large that the named shells are a poor description. Most metals' empty p shells aren't projected on, so their neighbours' counts and shares take in part of that weight.", "The remaining notes are on the crystal's structure and ground state.", "Started from a learned potential's guess instead, DFT relaxes the crystal into another form, with space group P-3m1 and 13.71 Å³ per atom, which is 10 meV per atom lower, and which the energy above the hull doesn't count."]}, "run_times": {"this_property": ["Our DFT code, r²SCAN single point with density of states, 2 runs (12 atoms, 144 k-points, 1,352-point k-mesh for the density of states): 30 to 44 s each on 16 vCPUs (Intel Xeon).", "Of these, the runs added for the analysis of the shells (methods run: r²SCAN) used 8.0 vCPU-minutes.", "Of these, the runs added for the analysis of the band edges (methods run: r²SCAN) used 12 vCPU-minutes.", "A calculation may also rest on runs that weren't added for it."]}}